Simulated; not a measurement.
{"formula": "Cu2InAlSe2S2", "space_group": "P1", "property": "Raman spectrum", "method": {"name": "harmonic modes at Γ, from force constants, Born charges and Raman tensors by perturbation theory in r²SCAN, with Placzek's formula for a powder's areas at 532 nm and 300 K, off resonance", "program": "The DFT code, with our own scripts for the modes, their symmetries and their areas", "known_error": "In our tests on 40 insulators, half of 110 measured Raman lines were met within 1.4%, and nine in ten within 7%; the line of largest area was the one that is measured strongest in 8 of 10 crystals (whose spectra we took from memory), and no efficiency was set against a measured one."}, "notes": ["Strongest means of largest area. Widths aren't calculated, and a narrow line may stand taller.", "Only a few kinds of bond are examined in naming a mode's motion, so it may also stretch others.", "Copper's filled 3d levels lie too high in r²SCAN, which often makes the gap far too narrow, so the electrons' response may be several times too large.", "Stability away from Γ wasn't calculated.", "The remaining notes are on the crystal's structure and ground state.", "r²SCAN puts Cu's and Ag's filled d levels too high, so such a compound's gap is typically 0.6 to 1.1 eV too narrow, and can close."], "caution": "Some of these results are doubtful; see the notes after them.", "structure": {"cell": {"a": 5.549, "b": 5.551, "c": 6.771, "alpha": 114.16, "beta": 113.85, "gamma": 89.99}, "sites": [["Cu", "1a", 0, 0, 0], ["Cu", "1a", 0.2832, 0.7797, 0.4997], ["In", "1a", 0.7431, 0.2795, 0.4994], ["Al", "1a", 0.5016, 0.5426, 0.9993], ["Se", "1a", 0.1521, 0.1461, 0.7635], ["Se", "1a", 0.8877, 0.4157, 0.2354], ["S", "1a", 0.3633, 0.8808, 0.2343], ["S", "1a", 0.6178, 0.6704, 0.7644]], "relaxed_in": "r²SCAN", "starting_structure": "a calculated one from the Open Quantum Materials Database"}, "values": {"lines_allowed_by_symmetry": 21, "strongest_line_cm-1": 207, "strongest_line_percent_of_area": 21, "strongest_line_efficiency_1e-9_per_cm_per_sr": 3400, "total_efficiency_1e-9_per_cm_per_sr": 16000, "lines": [{"frequency_cm-1": 67, "symmetry": "A", "area_percent_of_strongest": 7, "kinetic_energy_and_motion": "Cu 58%, Se 21%, In 15%"}, {"frequency_cm-1": 68, "symmetry": "A", "area_percent_of_strongest": 4, "kinetic_energy_and_motion": "Cu 59%, Se 18%, In 15%"}, {"frequency_cm-1": 83, "symmetry": "A", "area_percent_of_strongest": 2, "kinetic_energy_and_motion": "Cu 43%, In 39%"}, {"frequency_cm-1": 95, "symmetry": "A", "area_percent_of_strongest": 1, "kinetic_energy_and_motion": "Cu 55%, Se 21%, In 15%"}, {"frequency_cm-1": 98, "symmetry": "A", "area_percent_of_strongest": 3, "kinetic_energy_and_motion": "Cu 35%, In 31%, Se 20%"}, {"frequency_cm-1": 104, "symmetry": "A", "area_percent_of_strongest": 5, "kinetic_energy_and_motion": "Cu 62%"}, {"frequency_cm-1": 145, "symmetry": "A", "area_percent_of_strongest": 20, "kinetic_energy_and_motion": "Cu 51%, Se 37%"}, {"frequency_cm-1": 148, "symmetry": "A", "area_percent_of_strongest": 31, "kinetic_energy_and_motion": "Cu 54%, Se 33%"}, {"frequency_cm-1": 169, "symmetry": "A", "area_percent_of_strongest": 29, "kinetic_energy_and_motion": "Se 54%, Cu 37%"}, {"frequency_cm-1": 177, "symmetry": "A", "area_percent_of_strongest": 12, "kinetic_energy_and_motion": "Se 78%, Cu 21%"}, {"frequency_cm-1": 203, "symmetry": "A", "area_percent_of_strongest": 50, "kinetic_energy_and_motion": "Se 39%, S 18%, In 17%"}, {"frequency_cm-1": 207, "symmetry": "A", "area_percent_of_strongest": 100, "kinetic_energy_and_motion": "Se 52%, S 17%"}, {"frequency_cm-1": 218, "symmetry": "A", "area_percent_of_strongest": 6, "kinetic_energy_and_motion": "Se 61%, In 28%"}, {"frequency_cm-1": 256, "symmetry": "A", "area_percent_of_strongest": 42, "kinetic_energy_and_motion": "S 55%, Se 29%"}, {"frequency_cm-1": 267, "symmetry": "A", "area_percent_of_strongest": 29, "kinetic_energy_and_motion": "S 78%, Cu 15%; stretches Cu–S"}, {"frequency_cm-1": 277, "symmetry": "A", "area_percent_of_strongest": 33, "kinetic_energy_and_motion": "S 87%; stretches Cu–S"}, {"frequency_cm-1": 304, "symmetry": "A", "area_percent_of_strongest": 78, "kinetic_energy_and_motion": "S 85%"}, {"frequency_cm-1": 315, "symmetry": "A", "area_percent_of_strongest": 12, "kinetic_energy_and_motion": "S 83%"}, {"frequency_cm-1": 344, "symmetry": "A", "area_percent_of_strongest": "<1", "kinetic_energy_and_motion": "Al 82%, Se 16%"}, {"frequency_cm-1": 395, "symmetry": "A", "area_percent_of_strongest": 2, "kinetic_energy_and_motion": "Al 57%, S 41%; stretches Al–S"}, {"frequency_cm-1": 419, "symmetry": "A", "area_percent_of_strongest": 2, "kinetic_energy_and_motion": "Al 58%, S 42%; stretches Al–S"}], "optical_modes_by_where_symmetry_allows_them": {"Raman and infrared": "21A"}, "mean_electronic_permittivity": 7.66}, "ground_state": {"method": "r²SCAN", "program": "dft", "energy_above_hull_meV_per_atom": 42, "magnetic_order": "none"}, "notes_on_the_results": {"notes": ["The line at 304 cm⁻¹ is 78% as strong as the strongest, so the calculation's error could make them change places.", "In the vibration at 207 cm⁻¹, with the largest move of an atom taken as 0.1 Å, the first-order changes of length include −0.05 to +0.10 Å for Cu–S (2.28 to 2.30 Å long), +0.01 to +0.02 Å for Al–Se (2.40 to 2.41 Å long), 0.00 to +0.05 Å for Cu–Se (2.44 to 2.47 Å long, and changing most at 2.44), −0.03 to +0.02 Å for In–S (2.50 Å long) and −0.14 to −0.08 Å for In–Se (2.58 to 2.59 Å long).", "For the three strongest lines, the sites with at least 15% of the kinetic energy are: Se1 (33%) and Se2 (18%) in the A line at 207 cm⁻¹; S1 (51%) and S2 (34%) in the A line at 304 cm⁻¹; Se2 (20%), Se1 (19%) and In (17%) in the A line at 203 cm⁻¹. An element's sites are numbered in the structure's order.", "With a least direct gap of only 0.92 eV in r²SCAN, the Raman strengths are rough, and in our test a gap of 1.2 eV gave ZnO the wrong strongest line. They grow fast as a gap narrows, so any error in the gap shows in them, and a laser of 2.33 eV that is near the real gap, or above it, gives other strengths, by resonance.", "Polar modes are given at their transverse frequencies, with only the Raman area that is scattered within about 15 cm⁻¹ of those. Their longitudinal and oblique waves scatter at other frequencies, up to 443 cm⁻¹, and are left out of the lines, the total and the shares."]}, "run_times": {"this_property": ["r²SCAN DFPT Γ-point phonons, permittivity and Born charges with their ground state (8 atoms, 150 k-points, 800-point k-mesh for the density and further k-points of its own for the field's response): 4.8 min on 16 vCPUs (AMD EPYC).", "r²SCAN DFPT Raman tensors and χ⁽²⁾ with their ground state (8 atoms, 4×4×4 k-mesh, 1,089-point k-mesh for the density and further k-points of its own for the field's response): 39 min on 16 vCPUs (AMD EPYC).", "Together these used 12 vCPU-hours."]}}